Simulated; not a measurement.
{"formula": "Sc3C2Sb", "space_group": "P6_3/mmc", "property": "Bader charges", "method": {"name": "r²SCAN, with Bader's analysis of the density", "program": "our DFT code", "known_error": "In our tests on over 100 crystals, our DFT code's and VASP's mean charges of an element differed by 0.01 e in the median, and by about 0.3 e at most, in perchlorates, where our DFT code's match a calculation with all the electrons."}, "notes": ["Sites are numbered by element in the order of the structure's list, and are given only where an element's atoms differ by 0.05 e or more.", "A Bader charge is not an oxidation state: in a salt it's usually smaller, and in an alloy it also counts how the atoms share the space.", "Our own script averages the atoms' charges, and gives any maximum of the density on a bond between two like atoms of a non-metal or metalloid to those atoms.", "Electrons between the atoms, as in an electride, count as an atom's unless the density has a maximum there.", "The values leave out spin–orbit coupling."], "caution": "The crystal's structure or ground state is in some doubt; see the notes after the results.", "values": {"mean_charges_e": {"Sc": 1.69, "C": -2.12, "Sb": -0.83}, "charges_of_unlike_sites_e": {"Sc1": 1.78, "Sc2": 1.64}, "mean_basin_volumes_Å3": {"Sc": 10.4, "C": 17.8, "Sb": 32.7}}, "structure": {"cell": {"a": 3.362, "c": 20.321}, "sites": [["Sc", "2a", 0, 0, 0], ["Sc", "4f", "1/3", "2/3", 0.1235], ["C", "4f", "1/3", "2/3", 0.5708], ["Sb", "2b", 0, 0, 0.25]], "relaxed_in": "r²SCAN", "starting_structure": "a calculated one from the Open Quantum Materials Database"}, "ground_state": {"method": "r²SCAN", "program": "our DFT code", "energy_above_hull_meV_per_atom": 64, "magnetic_order": "ferromagnetic", "kind_of_order_is_decided_in_this_method": false}, "notes_on_the_results": {"notes": ["The remaining notes are on the crystal's structure and ground state.", "The magnetic order is undecided, since no order with opposed spins was tried. DFT often gives a metal weak moments that the real one lacks, so this one's may not be real."]}, "run_times": {"this_property": ["Our DFT code, r²SCAN single point with Bader charges (12 atoms, 675 k-points, spin-polarised): 28 s on 16 vCPUs (AMD EPYC)."]}}